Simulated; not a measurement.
{"material": "amorphous Hf₅₀Lu₂₈La₂₂ oxide", "nominal_atomic_percent": {"Hf": 18.18, "La": 8.0, "Lu": 10.18, "O": 63.64}, "how_its_cells_were_made": "The learned potential PET-MAD-S 1.6 cooled 6 melts of about 99 atoms (starting temperature 4400 to 4500 K) at 97 to 99 K/ps, with its pressure corrected to DFT's, to 45% of their starting temperature, and then to 300 K in a few ps. VASP, in r²SCAN+rVV10 without spin, then relaxed each glass's atoms and volume at 0 K. Springs kept the hot anions from pairing. So fast a quench leaves more disorder than a real glass has, and the composition may really crystallise or unmix.", "cell": "Number 2 of 6. One cell's values scatter about the glass's.", "atoms_in_the_cell": {"Hf": 18, "La": 8, "Lu": 10, "O": 63}, "structure": {"method": "A learned potential's quench, last relaxed in r²SCAN+rVV10 by our DFT code.", "cubic_cell_side_angstrom": 11.115, "positions_angstrom": {"Hf": [[7.54, 4.67, 8.01], [3.29, 1.97, 4.61], [9.13, 11.04, 2.78], [1.81, 5.06, 4.41], [1.02, 8.66, 7.71], [2.45, 1.88, 8.36], [5.32, 6.96, 10.65], [0.74, 0.02, 5.64], [10.38, 8.58, 0.02], [2.28, 5.98, 10.46], [4.8, 1.03, 1.98], [10.72, 2.67, 3.55], [2.28, 7.26, 2.23], [1.31, 10.78, 2.34], [8.0, 5.8, 0.0], [7.56, 2.56, 1.83], [4.97, 9.23, 7.94], [5.77, 3.87, 5.2]], "La": [[7.45, 7.81, 2.71], [3.61, 9.18, 4.72], [1.69, 2.96, 0.83], [4.57, 4.78, 2.31], [8.65, 9.82, 7.88], [3.01, 10.26, 10.6], [10.87, 5.63, 8.17], [7.05, 10.35, 11.09]], "Lu": [[6.18, 7.06, 5.95], [6.53, 10.74, 4.72], [10.22, 0.8, 10.4], [10.54, 8.23, 4.68], [9.05, 2.01, 6.74], [8.73, 5.15, 5.13], [3.43, 5.7, 7.37], [10.63, 5.65, 2.19], [5.84, 1.16, 7.61], [4.92, 3.57, 9.8]], "O": [[6.17, 3.1, 3.3], [1.52, 3.0, 4.2], [6.95, 0.32, 2.54], [4.87, 2.19, 5.93], [9.16, 6.82, 3.75], [0.6, 10.07, 0.47], [10.63, 4.6, 4.2], [7.56, 0.47, 6.42], [0.71, 6.98, 3.56], [8.27, 4.34, 1.34], [7.21, 7.83, 10.82], [10.82, 3.59, 1.76], [8.79, 2.02, 3.41], [2.12, 0.3, 4.12], [7.52, 3.45, 5.99], [6.64, 5.62, 4.34], [0.91, 4.67, 10.2], [1.0, 7.26, 0.55], [6.61, 2.92, 8.53], [6.73, 8.51, 7.38], [1.47, 9.13, 5.71], [6.42, 5.29, 9.82], [1.86, 5.13, 2.2], [2.66, 9.75, 8.34], [3.72, 4.21, 4.74], [8.91, 5.26, 9.44], [9.27, 10.04, 10.13], [9.32, 1.14, 8.6], [4.92, 10.54, 0.8], [10.99, 10.36, 7.3], [5.93, 8.63, 4.35], [10.99, 1.07, 2.18], [4.12, 1.3, 9.17], [9.48, 6.89, 0.85], [8.45, 9.78, 4.23], [4.09, 5.91, 9.41], [3.36, 6.66, 3.82], [10.96, 10.19, 3.79], [9.02, 9.46, 1.55], [10.53, 1.46, 5.32], [5.55, 5.13, 6.91], [4.61, 0.39, 3.87], [4.88, 10.53, 6.42], [3.51, 4.26, 0.18], [2.7, 0.69, 1.29], [1.58, 5.4, 6.3], [2.12, 1.31, 6.47], [6.22, 6.15, 1.27], [3.14, 3.68, 8.34], [8.01, 6.22, 6.77], [3.67, 6.91, 0.78], [10.78, 8.18, 9.23], [1.87, 6.88, 8.62], [9.52, 4.07, 7.16], [8.65, 1.14, 0.75], [3.6, 2.57, 2.64], [6.38, 10.61, 8.87], [1.21, 1.48, 9.87], [4.69, 8.68, 9.89], [10.67, 7.55, 6.65], [2.57, 9.19, 2.49], [5.81, 2.38, 0.69], [4.21, 7.7, 6.73]]}}, "density": {"method": "The volume that VASP's r²SCAN+rVV10 gave after the learned potential's quench.", "known_error": "It was 4% from the measured density (root mean square) in 45 oxide glasses and dense films.", "g_per_cm3": 8.56}, "thermal_conductivity": {"method": "Calculated by the harmonic theory of Allen and Feldman, in r²SCAN+rVV10 without spin, by our plane-wave PAW DFT code. That relaxed the cell's atoms again at its volume, to 0.003 eV/Å, and found its force constants by perturbation theory, at 500 eV and Γ. They were interpolated to 4×4×4 wavevectors, with the long-ranged forces of the Born charges. A mode's diffusivity sums its couplings to the others by the heat flux, and we gave that sum's delta function a Gaussian's standard deviation of 0.97 meV, which is four spacings of the lower half of the modes. The modes have Bose–Einstein statistics, and the structure is frozen at every temperature. Anharmonicity, the long free paths of sound waves, any electrons' heat and a film's interfaces are left out.", "known_error": "It usually reads low, and it failed its check on films. For about 55 bulk oxide glasses at room temperature, it gave a median 0.8 of the measured value, and 0.65 to 1.1 for eight in ten. About a quarter of those were measured as diffusivities, which we multiplied by our own heat capacities. For 19 oxide and nitride films the median was 0.8 too, but that range was 0.5 to 1.6, and it predicted the changes between one laboratory's films no better than assuming none. In–Zn and In–Ga–Zn oxides read 0.45 to 0.75, and no oxide of Hf or Zr could be checked. Other temperatures are nearly unchecked, and the cold values can be much lower still, as Si₃N₄'s was at 100 K.", "at_300_k_w_per_m_k": 0.773, "along_x_y_and_z_at_300_k_w_per_m_k": [0.817, 0.744, 0.757], "by_temperature_w_per_m_k": {"100 K": 0.41, "150 K": 0.549, "200 K": 0.651, "250 K": 0.722, "300 K": 0.773, "400 K": 0.834, "500 K": 0.868, "600 K": 0.888}}, "dielectric_response": {"method": "Perturbation theory in r²SCAN+rVV10 by our DFT code, on a shifted 2×2×2 mesh, with the ions' part from the harmonic modes at Γ. One soft mode can dominate that part in a cell.", "known_error": "These weren't themselves checked against measurements. In 356 oxide cells both constants were a median 2% above those of a method in VASP, whose static constant erred by about 25% against measured oxides. That one was 1.6 to 1.8 times too high for five of nine films with much La or Zr, and only 0.4 to 0.6 of the four highest measured constants, those of Nb₂O₅, SrTa₂O₆, LaLuO₃ and a bismuth borate.", "electronic_dielectric_constant": 4.18, "static_dielectric_constant": 22.0, "mean_born_charges_e": {"Hf": 4.82, "La": 4.2, "Lu": 3.67, "O": -2.49}}, "run_times": ["r²SCAN+rVV10 relaxation, perturbation theory with a field and Allen–Feldman sums in our DFT code (99 atoms): 948 s on 16 vCPUs (AMD EPYC)."]}